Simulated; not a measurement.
{"formula": "EuYbSi4N7", "space_group": "P6_3mc", "property": "plasma frequency and Fermi velocity", "method": {"name": "r²SCAN", "program": "The DFT code and BoltzTraP2 26.3.1", "known_error": "In our tests on 28 metals, its plasma frequencies missed the measured ones by 13% in the median and were mostly too high, most of all in the magnets Fe and FeSn, at 1.7 and 2.6 times the measured."}, "notes": ["BoltzTraP2 interpolated the bands from 506 irreducible k-points. The sums over the Fermi surface are at 300 K, without spin–orbit coupling, averaged over magnetic domains. The plasma frequency is Drude's, unscreened. All electrons are taken to have one mean free path λ, which isn't calculated. Correlations that make electrons heavier are left out.", "r²SCAN puts europium's filled 4f states too high, so the real crystal may be a semiconductor, with no Fermi surface.", "These are the figures of the magnetic order that is given, and can change much with that order.", "The remaining notes are on the crystal's structure and ground state.", "r²SCAN can make the volume of a compound of divalent Eu 5% too small. r²SCAN binds trivalent Yb too weakly, by about 0.6 eV for each Yb atom beyond its usual error, and divalent YbCl₂ by 0.4, in our tests against measurement. It also puts Yb's filled 4f levels too high, which narrows the gap of a compound of divalent Yb or closes it.", "r²SCAN can give a metal moments that are too large, or that the real one lacks, and can choose the wrong order."], "caution": "Some of these results are doubtful; see the notes after them.", "values": {"plasma_frequency_eV": 0.45, "rms_fermi_velocity_1e5_m_per_s": 0.38, "resistivity_times_mean_free_path_1e-16_ohm_m2": 99.2, "lowest_plasma_frequency_eV": 0.07, "highest_plasma_frequency_eV": 0.55, "resistivity_times_mean_free_path_along_best_axis_1e-16_ohm_m2": 67.2, "resistivity_times_mean_free_path_along_worst_axis_1e-16_ohm_m2": null}, "structure": {"cell": {"a": 5.978, "c": 9.774}, "sites": [["Eu", "2b", "1/3", "2/3", 0], ["Yb", "2b", "1/3", "2/3", 0.3654], ["Si", "2a", 0, 0, 0.44], ["Si", "6c", 0.1735, 0.8265, 0.6742], ["N", "2a", 0, 0, 0.2497], ["N", "6c", 0.1534, 0.8466, 0.5008], ["N", "6c", 0.4897, 0.5103, 0.7257]], "relaxed_in": "r²SCAN", "starting_structure": "a measured one from the Crystallography Open Database"}, "ground_state": {"method": "r²SCAN", "program": "dft", "energy_above_hull_meV_per_atom": 0, "magnetic_order": "antiferromagnetic", "kind_of_order_is_decided_in_this_method": false}, "notes_on_the_results": {"notes": ["The plasma frequency is 0.55 eV in the ab plane and 0.07 along c, with a root mean square of 0.45. On their own k-mesh, these sums have 0.64 states per eV and atom at the Fermi level.", "The resistivity times λ is 67.2 × 10⁻¹⁶ Ω m² in the ab plane and 2000 along c, with a harmonic mean of 99.2. A product of over 999 isn't given as a value, since it is only rough, and the k-mesh's noise can make it far too low.", "A plasma frequency under 0.2 eV may be mostly the k-mesh's noise.", "The remaining notes are on the crystal's structure and ground state.", "The magnetic order is undecided, since the lowest states are too close to rank with confidence.", "Its orbitals stay ordered only under a strain of 1.5%, more than they cause, so that was kept, and its energy is a little above its minimum.", "A distortion to a lower symmetry shifts atoms by up to 0.01 Å, which is averaged out in the structure that is given.", "The ground state's Fermi level lies about 0.1 eV below a gap of about 1.8 eV, with 2 holes between them for every 26 atoms. r²SCAN puts europium's filled 4f states too high, which often closes a gap. In that functional the crystal's electrons nearly fill whole bands, so the real one may well be a semiconductor.", "A further run with spin–orbit coupling ended with markedly other moments than the ground state's, which may or may not be the coupling's doing."]}, "run_times": {"this_property": ["r²SCAN single point with band energies, with its SCF unconverged, 5 runs (26 atoms, 336 k-points, spin-polarised): from 7.3 min to 10 min (both of those: bands at 320 k-points) on 16 vCPUs (AMD EPYC), summing to 40 min.", "r²SCAN single point with band energies, 5 runs (26 atoms, 336 k-points, spin-polarised): from 11 min (bands at 184 k-points) to 13 min (bands at 320 k-points) on 32 vCPUs (AMD EPYC), summing to 59 min.", "BoltzTraP2, band interpolation and Boltzmann transport, 3 runs (26 atoms, 14 bands): from 4 s (78 irreducible k-points) to 5 s (506 irreducible k-points) on 4 vCPUs (Intel Xeon), summing to 13 s.", "Together these used 42 vCPU-hours."]}}